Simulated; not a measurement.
{"formula": "Ti2Ni2Ga", "space_group": "Immm", "property": "relaxed structure and formation energy", "method": {"name": "r²SCAN", "program": "dft", "known_error": "On alloys and other crystals with few anions or none in our tests, it missed measured formation enthalpies by 0.05 eV per atom and volumes by 1.5% on average. Its competing phases and elements may have used any of our builds. Put on one zero, their energies agreed within 0.13 meV per atom in nine of ten, but about one magnetic run in fifty ended in another state."}, "notes": ["A learned potential took the relaxation's first steps, and DFT finished it. No distortion of lower symmetry was looked for, except any that an order of spins or orbitals brings, so the crystal may be unstable against one.", "The hull is built from a list of measured and predicted phases of these elements, in the same method. Most of those were relaxed by a learned potential and then loosely by DFT, which in a few left the potential's cell as it was.", "In our tests the cohesive energies of 22 transition metals missed by 0.4 eV per atom on average, and a compound carries its elements' errors in proportion.", "The states at the Fermi level are averaged over about 0.1 eV.", "The formation energy is relative to ω-Ti (lower in r²SCAN than its usual form), ferromagnetic fcc Ni and α-Ga."], "structure": {"cell": {"a": 3.964, "b": 4.914, "c": 7.093}, "sites": [["Ti", "4i", 0, 0, 0.2968], ["Ni", "4g", 0, 0.2678, 0], ["Ga", "2b", 0, 0.5, 0.5]], "relaxed_in": "r²SCAN", "before_relaxation": {"source": "a calculated one from the Alexandria database", "space_group": "Immm", "cell": {"a": 4.002, "b": 4.973, "c": 7.118}, "sites": [["Ti", "4i", 0, 0, 0.2982], ["Ni", "4g", 0, 0.268, 0], ["Ga", "2b", 0, 0.5, 0.5]]}}, "values": {"formation_energy_eV_per_atom": -0.44, "energy_above_hull_meV_per_atom": 75, "cohesive_energy_eV_per_atom": 4.74, "band_gap_eV": 0.0, "states_at_fermi_level_per_eV_per_atom": 0.83, "unenhanced_sommerfeld_coefficient_mJ_per_K2_per_mol_of_atoms": 1.96, "density_g_per_cm3": 6.8, "volume_Å3_per_atom": 13.82, "magnetic_order": "none", "dimensions_of_bonding": 3, "is_polar": false, "nearest_neighbours_Å": {"Ni–Ni": 2.28, "Ni–Ga": 2.38, "Ti–Ni": 2.48}, "neighbours": {"Ti": "6 Ni (2 at 2.48 and 4 at 2.70 Å), 4 Ga (2 at 2.85 and 2 at 2.89 Å) and 5 Ti (1 at 2.88 and 4 at 3.23 Å)", "Ni": "2 Ni at 2.28 and 2.63 Å, 2 Ga at 2.38 Å and 6 Ti (2 at 2.48 and 4 at 2.70 Å)", "Ga": "4 Ni at 2.38 Å and 8 Ti (4 at 2.85 and 4 at 2.89 Å) [distorted icosahedron]"}, "shortest_distances_of_other_pairs_Å": {"Ga–Ga": 3.96}, "lowest_mixture_of_other_formulas": [{"formula": "TiNiGa", "space_group": "P-62m", "share_of_atoms": 0.6, "formation_energy_eV_per_atom": -0.58, "structure_is_from": "the Materials Project"}, {"formula": "TiNi", "space_group": "Cmcm", "share_of_atoms": 0.4, "formation_energy_eV_per_atom": -0.4, "structure_is_from": "the Materials Project"}], "energy_above_that_mixture_meV_per_atom": 68}, "notes_on_the_results": {"notes": ["The crystal lies 75 meV per atom above another structure of this formula, one built by analogy with a form of Ti₂Ni₂In, in space group P4_2/mnm. That structure has a formation energy of −0.515 eV per atom and 13.6 Å³ per atom, and is listed with 20 atoms in its primitive cell. On its own mesh of k-points, that structure's gap is zero in r²SCAN.", "No lower state came from starting with parallel or opposed spins. The first, coarse run had moments, which died in the relaxation."]}, "run_times": {"relaxation_and_ground_state": ["The learned potential PET-OMat, first guess at the structure, which DFT may not use (5 atoms): 5 s on 4 vCPUs (AMD EPYC).", "r²SCAN single point, 13 runs: from 8 s (5 atoms, 576 k-points, light settings) to 34 s (5 atoms, 576 k-points, spin-polarised, light settings) on 4 vCPUs (Intel Xeon), summing to 4.0 min.", "r²SCAN single point, 3 runs (10 atoms, 288 k-points, spin-polarised, light settings): 11 to 14 s each on 16 vCPUs (Intel Xeon), summing to 37 s.", "r²SCAN relaxation, 2 runs (5 atoms, 576 k-points, spin-polarised, 6 steps): 15 to 18 s each on 16 vCPUs (Intel Xeon).", "r²SCAN single point with band energies (5 atoms, 600 k-points, bands at 514 k-points): 33 s on 4 vCPUs (Intel Xeon).", "Together these used 37 vCPU-minutes."]}}